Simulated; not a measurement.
{"formula": "Hg2MoO4", "space_group": "C2/c", "property": "Seebeck coefficient against doping and temperature", "of": {"carriers": "electrons"}, "method": {"name": "Boltzmann equation at a constant relaxation time, on r²SCAN's bands with spin–orbit coupling and without rVV10", "program": "The DFT code and BoltzTraP2 26.3.1", "known_error": "In our only tests with gaps over 1 eV in r²SCAN, on three oxides and TiCoSb, whose gaps reach 2.2 eV, it fell short of all 14 measured coefficients, typically by a third."}, "notes": ["BoltzTraP2 interpolated the bands from 582 k-points that symmetry leaves distinct, and misses further points near the edges by about 3 meV.", "Each mass is that of one parabolic band with as many electrons and the same conductivity or Seebeck coefficient.", "The values without an axis are for grains of all orientations side by side. In so low a symmetry the axes are the conductivity's principal ones, which are found anew at each doping and temperature.", "While one sign of carrier conducts, the coefficient depends on how the relaxation time changes with energy, and not on its length. The second set of values has scattering in proportion to the density of states, which in doped crystals missed measurements by more, nearly always falling short, and sometimes had the wrong sign.", "The highest power factor is sought among the dopings of 10¹⁷ to 10²¹ per cm³ that give the coefficient the carriers' own sign, and leave the Fermi level within 0.5 eV of the gap.", "Doping only moves the Fermi level in the static crystal's bands, which is crude at 10²¹ per cm³. Phonon drag and polarons are left out, and whether the crystal can be so doped or so heated isn't calculated.", "The remaining notes are on the crystal's structure and ground state.", "The gap in r²SCAN+rVV10 is typically 20 to 30% too narrow, by our tests."], "caution": "Some of these results are doubtful; see the notes after them.", "structure": {"cell": {"a": 8.694, "b": 11.555, "c": 4.885, "beta": 114.48}, "sites": [["Hg", "8f", 0.1403, 0.1075, 0.4822], ["Mo", "4e", 0, 0.6016, 0.25], ["O", "8f", 0.1345, 0.451, 0.1444], ["O", "8f", 0.1433, 0.305, 0.6983]], "relaxed_in": "r²SCAN+rVV10", "starting_structure": "a calculated one from the Materials Project"}, "values": {"net_doping_per_cm3": [1e+18, 1e+19, 1e+20, 1e+21], "seebeck_coefficient_microvolt_per_K": {"300 K": [-588, -390, -195, -64], "600 K": [-673, -475, -280, -113], "900 K": [-724, -526, -329, -146]}, "seebeck_coefficient_with_scattering_by_density_of_states_microvolt_per_K": {"300 K": [-558, -360, -169, -36], "600 K": [-635, -437, -242, -76], "900 K": [-682, -484, -287, -106]}, "seebeck_coefficient_by_axis_microvolt_per_K": {"best conducting": {"300 K": [-582, -384, -189, -65], "600 K": [-669, -471, -276, -113], "900 K": [-721, -523, -327, -144]}, "second": {"300 K": [-596, -398, -203, -46], "600 K": [-665, -466, -269, -88], "900 K": [-704, -506, -308, -176]}, "third": {"300 K": [-634, -436, -240, -78], "600 K": [-717, -519, -322, -138], "900 K": [-764, -566, -368, -119]}}, "conductivity_over_relaxation_time_1e18_per_ohm_m_s": {"300 K": [0.041, 0.41, 3.9, 31], "600 K": [0.035, 0.34, 3.4, 30], "900 K": [0.031, 0.31, 3.1, 28]}, "conductivity_over_relaxation_time_by_axis_1e18_per_ohm_m_s": {"best conducting": {"300 K": [0.096, 0.95, 8.9, 66], "600 K": [0.078, 0.77, 7.5, 65], "900 K": [0.069, 0.69, 6.8, 62]}, "second": {"300 K": [0.018, 0.18, 1.8, 14], "600 K": [0.016, 0.16, 1.5, 12], "900 K": [0.013, 0.13, 1.3, 13]}, "third": {"300 K": [0.0085, 0.085, 0.89, 12], "600 K": [0.01, 0.1, 1.1, 12], "900 K": [0.011, 0.11, 1.2, 11]}}, "undoped_seebeck_coefficient_microvolt_per_K": {"900 K": -143}, "undoped_seebeck_coefficient_with_scattering_by_density_of_states_microvolt_per_K": {"900 K": 131}, "undoped_seebeck_coefficient_by_axis_microvolt_per_K": {"best conducting": {"900 K": -805}, "second": {"900 K": 699}, "third": {"900 K": 132}}, "undoped_conductivity_over_relaxation_time_1e18_per_ohm_m_s": {"900 K": 0.0001}, "undoped_conductivity_over_relaxation_time_by_axis_1e18_per_ohm_m_s": {"best conducting": {"900 K": 0.00015}, "second": {"900 K": 0.0001}, "third": {"900 K": 5.5e-05}}, "undoped_carriers_of_each_sign_per_cm3": {"900 K": 1800000000000000.0}, "fermi_level_above_the_conduction_band_bottom_eV": {"300 K": [-0.12, -0.06, 0.01, 0.15], "600 K": [-0.29, -0.17, -0.05, 0.14], "900 K": [-0.48, -0.3, -0.12, 0.11]}, "conductivity_mass_in_electron_masses": {"300 K": [0.69, 0.69, 0.73, 0.92], "600 K": [0.82, 0.82, 0.83, 0.94], "900 K": [0.9, 0.9, 0.91, 0.99]}, "seebeck_mass_in_electron_masses": {"300 K": [2.1, 2.1, 2.0, 2.2], "600 K": [2.0, 2.0, 2.0, 2.1], "900 K": [2.0, 2.0, 2.0, 2.0]}, "highest_power_factor_over_relaxation_time_1e10_W_per_m_K2_s": {"300 K": 15, "600 K": 39, "900 K": 61}, "doping_at_that_power_factor_per_cm3": {"300 K": 1e+20, "600 K": 7e+20, "900 K": 8e+20}, "seebeck_coefficient_at_that_power_factor_microvolt_per_K": {"300 K": -168, "600 K": -134, "900 K": -160}, "gap_of_these_bands_eV": 1.9}, "ground_state": {"method": "r²SCAN+rVV10", "program": "dft", "energy_above_hull_meV_per_atom": 0, "magnetic_order": "none"}, "notes_on_the_results": {"notes": ["The bands have a gap of 1.90 eV, against a gap of 1.91 eV without spin–orbit coupling.", "Within 0.3 eV of their bottom, the conduction bands have minima at a point near k = (0.67, 0, −0.4) (2 valleys). Here k is in the reciprocal axes of the conventional cell. Valleys with a barrier of under 15 meV between them count as one.", "The undoped values hang on the gap, and the coefficient above all on the assumption that electrons and holes have the same relaxation time. At 900 K the two sets disagree even in its sign, so the bands alone don't settle it. At 900 K they hold only for a perfect crystal, since a real one's defects can outnumber so few carriers. At 900 K the coefficient can be tens of μV/K off, since the sums count no state over 18 kT from the Fermi level. At 300 and 600 K the gap is too wide for the sums to give them."]}, "run_times": {"this_property": ["r²SCAN single point (14 atoms, 45 k-points): 12 s on 4 vCPUs (Intel Xeon).", "r²SCAN single point (14 atoms, 200 k-points): 9 s on 16 vCPUs (AMD EPYC).", "r²SCAN single point with band energies (14 atoms, 45 k-points, bands at 95 k-points): 9 s on 16 vCPUs (AMD EPYC).", "r²SCAN single point with band energies, 4 runs (14 atoms, 45 k-points): from 11 s (bands at 32 k-points) to 21 s (bands at 43 k-points) on 4 vCPUs, summing to 67 s.", "r²SCAN+SOC single point with band energies, 5 runs (14 atoms, 45 k-points): from 20 s (bands at 63 k-points) to 42 s (bands at 146 k-points) on 16 vCPUs (AMD EPYC), summing to 2.9 min.", "BoltzTraP2, band interpolation and Boltzmann transport (14 atoms, 9 bands, 582 irreducible k-points): 8 s on 4 vCPUs (AMD EPYC).", "BoltzTraP2, band interpolation and search for valleys (14 atoms, 9 bands, 582 irreducible k-points): 4 s on 4 vCPUs (Intel Xeon).", "Together these used 57 vCPU-minutes."]}}